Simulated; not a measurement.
{"formula": "La6Sb4O12Te3", "space_group": "Fd-3m", "property": "spin–orbit splittings at the band edges", "method": {"name": "r²SCAN with spin–orbit coupling", "program": "dft", "known_error": "In our tests on 11 semiconductors with no atom heavier than tellurium, r²SCAN's split-off energies were typically 5% under the measured ones (in Carrier and Wei, arXiv:cond-mat/0403409), while its gaps are usually too narrow, and its spin splittings have had only one test against measurement (Sakano et al., arXiv:1205.3005)."}, "notes": ["The bands, and so the gap, were made self-consistent with spin–orbit coupling, with no atom moved.", "The crystal has an inversion, which with time reversal keeps every level twofold, so no band's spins are split."], "values": {"r²SCAN_gap_without_the_coupling_eV": 0.82, "r²SCAN_gap_with_the_coupling_eV": 0.79, "valence_top_at": "Γ", "conduction_bottom_at": "Γ", "valence_spin_splitting_meV": 0, "valence_spin_splitting_coefficient_α_eV_Å": 0, "conduction_spin_splitting_meV": 0, "conduction_spin_splitting_coefficient_α_eV_Å": 0}, "structure": {"origin_choice": 2, "cell": {"a": 15.726}, "sites": [["La", "48f", 0.3281, 0.125, 0.125], ["Sb", "32e", 0.2834, 0.2834, 0.2834], ["O", "96g", 0.0311, 0.0311, 0.8449], ["Te", "8a", 0.125, 0.125, 0.125], ["Te", "16d", 0.5, 0.5, 0.5]], "relaxed_in": "r²SCAN", "starting_structure": "a guess, made by putting other elements into another crystal's structure, and relaxing or resizing it with learned potentials"}, "ground_state": {"method": "r²SCAN", "program": "dft", "energy_above_hull_meV_per_atom": 0, "magnetic_order": "none"}, "notes_on_the_results": {"notes": ["Without the coupling, neither edge is a threefold level that lies clear of the other bands, so no split-off energy is given.", "The remaining notes are on the crystal's structure and ground state.", "At its size, the gap in r²SCAN is typically 20 to 40% too narrow, by our tests, and can be under half the real one."]}, "run_times": {"this_property": ["r²SCAN+SOC single point with band energies (50 atoms, 16 k-points, with a search for the band edges over many further k-points): 53 s on 16 vCPUs (AMD EPYC)."]}}